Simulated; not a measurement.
{"formula": "Li3Bi", "space_group": "Fm-3m", "property": "quasiparticle band gap", "method": {"name": "G₀W₀ from r²SCAN, without phonons or spin–orbit coupling, but for the values that name the coupling", "program": "dft", "known_error": "In our tests on nine simple compounds of Tl, Pb or Bi, G₀W₀ from r²SCAN was 0.3 eV too wide on average with spin–orbit coupling."}, "notes": ["For the gap with spin–orbit coupling, each band edge is moved as the coupling moves it in r²SCAN.", "The DFT code gives the quasiparticle levels, and our own scripts extrapolate them in plane waves and k-points and interpolate them onto a denser mesh of k-points.", "Coordinates of k are in the reciprocal axes of the conventional cell.", "The remaining notes are on the crystal's structure and ground state.", "A real form can lie above another if it is made at high pressure or temperature. DFT can also misrank two forms, as r²SCAN puts rutile above anatase, and hcp Co above bcc."], "caution": "The crystal's structure or ground state is in some doubt; see the notes after the results.", "structure": {"cell": {"a": 6.701}, "sites": [["Li", "4a", 0, 0, 0], ["Li", "8c", 0.25, 0.25, 0.25], ["Bi", "4b", 0.5, 0.5, 0.5]], "relaxed_in": "r²SCAN", "starting_structure": "a calculated one from the Materials Project"}, "values": {"band_gap_eV": 1.19, "gap_type": "indirect", "valence_top_at": "near k = (0.14, 0.14, 0)", "conduction_bottom_at": "X", "least_direct_gap_eV": 1.93, "least_direct_gap_at": "Γ", "numerical_error_eV": 0.06, "quasiparticle_weight_at_valence_top": 0.78, "quasiparticle_weight_at_conduction_bottom": 0.77, "gap_between_the_same_states_in_r²SCAN_eV": 0.76, "gap_between_the_same_states_with_bare_exchange_eV": 4.9, "band_gap_with_spin_orbit_eV": 0.64, "valence_top_with_spin_orbit_at": "Γ", "least_direct_gap_with_spin_orbit_eV": 1.39}, "measured": ["Measured: band gap 0.7 eV (thermal gap)."], "ground_state": {"method": "r²SCAN", "program": "dft", "energy_above_hull_meV_per_atom": 7, "band_gap_eV": 0.76, "band_gap_with_spin_orbit_eV": 0.2, "magnetic_order": "none"}, "notes_on_the_results": {"notes": ["On 128 k-points, with the screening and the empty bands cut off at 100 eV, G₀W₀'s gap is an unconverged 1.00 eV. Extrapolating the mesh, from 64 and 128 points, changes that by +0.03 eV. Extrapolating the basis, by runs with harder PAW files and cutoffs of up to 400 eV on a coarser mesh, and by a remainder that is fitted to higher cutoffs in small cells, changes it by +0.16 eV. An edge lies between the mesh's points, where the correction is interpolated. The numerical error is about ±0.06 eV, mostly from the basis.", "The remaining notes are on the crystal's structure and ground state.", "The crystal lies 7 meV per atom above another structure of this formula, one from the Materials Project in space group P6_3/mmc."]}, "run_times": {"this_property": ["G₀W₀@r²SCAN quasiparticle energies with their ground state, 6 runs (4 atoms): from 5 s (2×2×2 k-mesh, 183 bands, 100 eV screening cutoff) to 38 s (2×2×2 k-mesh, 1,383 bands, 400 eV screening cutoff) on 4 vCPUs (Intel Xeon), summing to 83 s.", "r²SCAN single point with band energies, 2 runs (4 atoms, 7×7×7 k-mesh): 3 s (bands at 1 k-point) and 5 s (bands at 9 k-points) on 4 vCPUs (Intel Xeon).", "r²SCAN+SOC single point with band energies (4 atoms, 6×6×6 k-mesh, with a search for the band edges over many further k-points): 6 s on 4 vCPUs (Intel Xeon).", "Together these used 6.5 vCPU-minutes."]}}